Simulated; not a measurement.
{"formula": "B6P", "space_group": "R-3m", "property": "relaxed structure and ground state", "method": {"name": "rev-vdW-DF2", "program": "VASP 6.6.1", "in_general": "The crystal is relaxed with density functional theory in VASP, a plane-wave PAW code, using rev-vdW-DF2, a nonlocal van der Waals functional, with spin. DFT starts from a learned potential's guess (PET-MAD or PET-OMat) where that lies near the starting structure, and from the starting structure too where the guess goes far. A few collinear magnetic orders are tried wherever a moment survives, and the relaxation keeps the starting symmetry unless such an order lowers it. All this is at 0 K, for perfectly ordered crystals, without zero-point energy, spin–orbit coupling or a Hubbard U. VASP gives the energies, forces and stresses, and our own optimiser moves the atoms and the cell, with the stress corrected for the finite cutoff."}, "structure": {"cell": {"a": 5.987, "c": 11.822}, "sites": [["B", "18h", 0.1046, 0.8954, 0.3823], ["B", "18h", 0.1555, 0.8445, 0.5284], ["P", "6c", 0, 0, 0.0952]], "relaxed_in": "rev-vdW-DF2", "starting_structure": "a calculated one from the Materials Project", "before_relaxation": {"space_group": "R-3m", "cell": {"a": 5.979, "c": 11.828}, "sites": [["B", "18h", 0.1046, 0.8954, 0.3826], ["B", "18h", 0.1556, 0.8444, 0.5285], ["P", "6c", 0, 0, 0.0947]]}}, "values": {"volume_Å3_per_atom": 8.74, "density_g_per_cm3": 2.6, "formation_energy_eV_per_atom": -0.297, "band_gap_eV": 2.45, "least_direct_gap_eV": 2.51, "magnetic_order": "none"}, "notes_on_the_results": {"notes": ["Relaxed B₆P: space group R-3m, 14 atoms in the primitive cell, 8.74 Å³ per atom, 2.60 g/cm³", "Neighbours: B1 has 6 B at 1.73 to 1.88 Å. B2 has 5 B (2 at 1.75, 2 at 1.77 and 1 at 1.81 Å) and 1 P at 1.91 Å. P has 3 B at 1.91 Å and 1 P at 2.25 Å.", "Formation energy: −0.297 eV per atom, from α-rhombohedral B (space group R-3m) and black P (space group Cmce; measured enthalpies usually start from red P or else from white P, which lies higher).", "Magnetism: no moments survive from a start with parallel spins.", "Band gap (rev-vdW-DF2): 2.45 eV, indirect, from the zone-boundary point k = (0, 0, 1.5) to the zone-boundary point k = (0.5, 0, 0.5). The least direct gap is 2.51 eV, at the zone-boundary point k = (0.5, 0, 0.5). Here k is in the reciprocal axes of the conventional cell."]}, "run_times": {"this_calculation": ["VASP, rev-vdW-DF2 single point, 2 runs (14 atoms): 21 s (50 k-points, spin-polarised, light settings) and 38 s (175 k-points) on 16 vCPUs (AMD EPYC).", "The learned potential PET-OMat, finite-difference Hessian to precondition DFT's relaxation (14 atoms): 13 s on 4 vCPUs (AMD EPYC).", "VASP, rev-vdW-DF2 relaxation (14 atoms, 50 k-points, 3 steps): 70 s on 16 vCPUs (AMD EPYC).", "VASP, rev-vdW-DF2 single point with band energies, 2 runs (14 atoms, 80 k-points): 24 s (bands at 25 k-points) and 45 s (bands at 98 k-points) on 16 vCPUs (AMD EPYC).", "Together these used 54 vCPU-minutes."]}}